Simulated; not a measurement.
{"formula": "C14H15N3O4", "space_group": "P-1", "property": "electric field gradients and quadrupole couplings", "method": {"name": "r²SCAN+rVV10", "program": "dft", "known_error": "In our tests on 74 crystals, 83 quadrupole couplings of various elements lay typically 10% from the measured ones, and within 25% four times in five, though small ones can be far off."}, "notes": ["The gradients are for atoms at rest. Vzz is the tensor's principal value of largest size. A coupling is the size of eQVzz/h, for the isotope's tabulated quadrupole moment Q (Stone, IAEA, INDC(NDS)-0833, 2021). A site's number counts its element's sites in the structure's order.", "Our tests had no ²H, and no ¹⁴N in a molecule. Where water or a CH₃, NH₃ or NH₄ group turns, a measured coupling is an average, and can be far smaller."], "caution": "Some of these results are doubtful; see the notes after them.", "structure": {"cell": {"a": 6.38, "b": 7.826, "c": 13.534, "alpha": 79.65, "beta": 78.41, "gamma": 75.22}, "sites": [["C", "2i", 0.011, 0.1415, 0.0962], ["C", "2i", 0.0123, 0.0421, 0.3618], ["C", "2i", 0.0907, 0.1878, 0.8194], ["C", "2i", 0.088, 0.2776, 0.5552], ["C", "2i", 0.0917, 0.2047, 0.3129], ["C", "2i", 0.1472, 0.3523, 0.7715], ["C", "2i", 0.1301, 0.8251, 0.145], ["C", "2i", 0.1703, 0.882, 0.3714], ["C", "2i", 0.1794, 0.9887, 0.1021], ["C", "2i", 0.207, 0.9635, 0.6034], ["C", "2i", 0.2086, 0.868, 0.8672], ["C", "2i", 0.2564, 0.0304, 0.8272], ["C", "2i", 0.2566, 0.1263, 0.5609], ["C", "2i", 0.2649, 0.3234, 0.0263], ["H", "2i", 0.1261, 0.4059, 0.5239], ["H", "2i", 0.2289, 0.6331, 0.6819], ["H", "2i", 0.2543, 0.465, 0.0023], ["H", "2i", 0.2349, 0.5797, 0.1892], ["H", "2i", 0.3211, 0.3544, 0.7492], ["H", "2i", 0.3378, 0.8445, 0.6089], ["H", "2i", 0.3418, 0.8831, 0.3439], ["H", "2i", 0.3354, 0.7461, 0.87], ["H", "2i", 0.3496, 0.9929, 0.0753], ["H", "2i", 0.3446, 0.2497, 0.9625], ["H", "2i", 0.3559, 0.2763, 0.0899], ["H", "2i", 0.3555, 0.5295, 0.3798], ["H", "2i", 0.4258, 0.0367, 0.7977], ["H", "2i", 0.4242, 0.1381, 0.5332], ["H", "2i", 0.3948, 0.362, 0.325], ["O", "2i", 0.0434, 0.3054, 0.0582], ["O", "2i", 0.2911, 0.1988, 0.2885], ["O", "2i", 0.2979, 0.6821, 0.1523], ["O", "2i", 0.4698, 0.4275, 0.3566], ["N", "2i", 0.0048, 0.5058, 0.2465], ["N", "2i", 0.0625, 0.6434, 0.7042], ["N", "2i", 0.1237, 0.7251, 0.4117]], "relaxed_in": "r²SCAN+rVV10", "starting_structure": "a measured one from the Crystallography Open Database"}, "values": {"sites": {"C1": {"Vzz_1e21_V_per_m2": -3.63, "asymmetry": 0.12}, "C2": {"Vzz_1e21_V_per_m2": 2.23, "asymmetry": 0.58}, "C3": {"Vzz_1e21_V_per_m2": 0.95, "asymmetry": 0.83}, "C4": {"Vzz_1e21_V_per_m2": 3.23, "asymmetry": 0.62}, "C5": {"Vzz_1e21_V_per_m2": 2.92, "asymmetry": 0.61}, "C6": {"Vzz_1e21_V_per_m2": 2.86, "asymmetry": 0.48}, "C7": {"Vzz_1e21_V_per_m2": -3.45, "asymmetry": 0.25}, "C8": {"Vzz_1e21_V_per_m2": 3.28, "asymmetry": 0.53}, "C9": {"Vzz_1e21_V_per_m2": 0.93, "asymmetry": 0.1}, "C10": {"Vzz_1e21_V_per_m2": 4.01, "asymmetry": 0.1}, "C11": {"Vzz_1e21_V_per_m2": 1.55, "asymmetry": 0.52}, "C12": {"Vzz_1e21_V_per_m2": 3.09, "asymmetry": 0.21}, "C13": {"Vzz_1e21_V_per_m2": 2.91, "asymmetry": 0.1}, "C14": {"Vzz_1e21_V_per_m2": 4.77, "asymmetry": 0.11}, "H1": {"Vzz_1e21_V_per_m2": 2.79, "asymmetry": 0.08, "isotope": "2H", "quadrupole_coupling_size_MHz": 0.193, "highest_NQR_line_MHz": 0.148}, "H2": {"Vzz_1e21_V_per_m2": 2.73, "asymmetry": 0.25, "isotope": "2H", "quadrupole_coupling_size_MHz": 0.189, "highest_NQR_line_MHz": 0.153}, "H3": {"Vzz_1e21_V_per_m2": 2.79, "asymmetry": 0.08, "isotope": "2H", "quadrupole_coupling_size_MHz": 0.192, "highest_NQR_line_MHz": 0.148}, "H4": {"Vzz_1e21_V_per_m2": 2.75, "asymmetry": 0.2, "isotope": "2H", "quadrupole_coupling_size_MHz": 0.19, "highest_NQR_line_MHz": 0.152}, "H5": {"Vzz_1e21_V_per_m2": 2.6, "asymmetry": 0.08, "isotope": "2H", "quadrupole_coupling_size_MHz": 0.179, "highest_NQR_line_MHz": 0.138}, "H6": {"Vzz_1e21_V_per_m2": 2.71, "asymmetry": 0.08, "isotope": "2H", "quadrupole_coupling_size_MHz": 0.187, "highest_NQR_line_MHz": 0.144}, "H7": {"Vzz_1e21_V_per_m2": 2.82, "asymmetry": 0.05, "isotope": "2H", "quadrupole_coupling_size_MHz": 0.195, "highest_NQR_line_MHz": 0.148}, "H8": {"Vzz_1e21_V_per_m2": 2.94, "asymmetry": 0.08, "isotope": "2H", "quadrupole_coupling_size_MHz": 0.203, "highest_NQR_line_MHz": 0.156}, "H9": {"Vzz_1e21_V_per_m2": 2.96, "asymmetry": 0.1, "isotope": "2H", "quadrupole_coupling_size_MHz": 0.204, "highest_NQR_line_MHz": 0.158}, "H10": {"Vzz_1e21_V_per_m2": 2.73, "asymmetry": 0.07, "isotope": "2H", "quadrupole_coupling_size_MHz": 0.189, "highest_NQR_line_MHz": 0.145}, "H11": {"Vzz_1e21_V_per_m2": 2.71, "asymmetry": 0.08, "isotope": "2H", "quadrupole_coupling_size_MHz": 0.187, "highest_NQR_line_MHz": 0.144}, "H12": {"Vzz_1e21_V_per_m2": 3.31, "asymmetry": 0.13, "isotope": "2H", "quadrupole_coupling_size_MHz": 0.229, "highest_NQR_line_MHz": 0.179}, "H13": {"Vzz_1e21_V_per_m2": 2.85, "asymmetry": 0.06, "isotope": "2H", "quadrupole_coupling_size_MHz": 0.197, "highest_NQR_line_MHz": 0.15}, "H14": {"Vzz_1e21_V_per_m2": 2.91, "asymmetry": 0.05, "isotope": "2H", "quadrupole_coupling_size_MHz": 0.201, "highest_NQR_line_MHz": 0.153}, "H15": {"Vzz_1e21_V_per_m2": 3.46, "asymmetry": 0.14, "isotope": "2H", "quadrupole_coupling_size_MHz": 0.239, "highest_NQR_line_MHz": 0.188}, "O1": {"Vzz_1e21_V_per_m2": 16.8, "asymmetry": 0.61, "isotope": "17O", "quadrupole_coupling_size_MHz": 10.4, "highest_NQR_line_MHz": 2.94}, "O2": {"Vzz_1e21_V_per_m2": -14.4, "asymmetry": 0.41, "isotope": "17O", "quadrupole_coupling_size_MHz": 8.9, "highest_NQR_line_MHz": 2.59}, "O3": {"Vzz_1e21_V_per_m2": 13.8, "asymmetry": 0.5, "isotope": "17O", "quadrupole_coupling_size_MHz": 8.56, "highest_NQR_line_MHz": 2.46}, "O4": {"Vzz_1e21_V_per_m2": -13.6, "asymmetry": 0.77, "isotope": "17O", "quadrupole_coupling_size_MHz": 8.44, "highest_NQR_line_MHz": 2.32}, "N1": {"Vzz_1e21_V_per_m2": -9.01, "asymmetry": 0.75, "Vzz_axis": "at 42° to its shortest bond (to C)", "isotope": "14N", "quadrupole_coupling_size_MHz": 4.45, "highest_NQR_line_MHz": 4.18}, "N2": {"Vzz_1e21_V_per_m2": -7.9, "asymmetry": 0.79, "Vzz_axis": "at 90° to the line to its nearest atom, an H", "isotope": "14N", "quadrupole_coupling_size_MHz": 3.91, "highest_NQR_line_MHz": 3.7}, "N3": {"Vzz_1e21_V_per_m2": -8.89, "asymmetry": 0.27, "Vzz_axis": "at 59° to its shortest bond (to C)", "isotope": "14N", "quadrupole_coupling_size_MHz": 4.39, "highest_NQR_line_MHz": 3.59}}}, "ground_state": {"method": "r²SCAN+rVV10", "program": "dft", "energy_above_hull_meV_per_atom": 230, "magnetic_order": "none"}, "notes_on_the_results": {"notes": ["By Löwdin's projections, N1's p orbital along the axis of Vzz holds 1.53 electrons, and the two across it 1.14 each on average; N2's p orbital along the axis of Vzz holds 1.56 electrons, and the two across it 1.19 each on average; N3's p orbital along the axis of Vzz holds 1.58 electrons, and the two across it 1.16 each on average. These counts move charge from anions to cations, so they compare only between sites with like neighbours, and to about 0.03 electron. In our tests such counts followed large changes of a gradient, but not always those of about 10%.", "Where the asymmetry is near 1, Vzz's sign and axis say little.", "The remaining notes are on the crystal's structure and ground state.", "Its volume ends 6% smaller than in the measured structure from which it began. The calculation leaves out thermal and zero-point expansion.", "In our tests on crystals of molecules, so narrow a gap in r²SCAN+rVV10 was typically 25 to 40% narrower than HSE06's, which may itself be too narrow."]}, "run_times": {"this_property": ["r²SCAN+rVV10 single point with electric field gradients (72 atoms, 72 k-points): 66 s on 16 vCPUs (Intel Xeon).", "r²SCAN+rVV10 single point (72 atoms, 72 k-points): 68 s on 16 vCPUs (Intel Xeon).", "Together these used 36 vCPU-minutes."]}}